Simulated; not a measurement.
{"formula": "SrPd2Sb2", "space_group": "P2_1/m", "property": "band gap", "method": {"name": "HSE06, without phonons or spin–orbit coupling, but for the values that name the coupling", "program": "dft", "known_error": "In our tests HSE06 closed several narrow gaps, of up to 0.3 eV, and an optical one of 0.75 eV. A zero can also be false where the real crystal has a lower symmetry."}, "values": {"band_gap_eV": 0.0, "band_gap_with_spin_orbit_eV": 0.0}, "measured": ["Measured on Pd2Sb2Sr (I4/mmm): band gap 0 eV (a metal, no gap).", "Measured on SrPd2Sb2 (ThCr2Si2 type, I4/mmm): band gap 0 eV (a metal, no gap)."], "structure": {"cell": {"a": 4.692, "b": 4.673, "c": 10.708, "beta": 90.86}, "sites": [["Sr", "2e", 0.2473, 0.25, 0.2416], ["Pd", "2e", 0.2494, 0.25, 0.6273], ["Pd", "2e", 0.7745, 0.25, 0.0002], ["Sb", "2e", 0.2647, 0.25, 0.8744], ["Sb", "2e", 0.7474, 0.25, 0.5005]], "relaxed_in": "r²SCAN", "starting_structure": "a calculated one from the Alexandria database"}, "ground_state": {"method": "r²SCAN", "program": "dft", "energy_above_hull_meV_per_atom": 0, "band_gap_eV": 0.0, "band_gap_with_spin_orbit_eV": 0.0, "magnetic_order": "none"}, "notes_on_the_results": {"notes": ["When HSE06 is made self-consistent with spin–orbit coupling, there is still no gap."]}, "run_times": {"this_property": ["HSE06 single point with band energies (10 atoms, 64 k-points, bands at 5 k-points): 48 s on 16 vCPUs (Intel Xeon).", "r²SCAN+SOC single point with band energies (10 atoms, 120 k-points, with a search for the band edges over many further k-points): 32 s on 16 vCPUs (AMD EPYC).", "HSE06+SOC single point with band energies (10 atoms, 64 k-points, bands at 3 k-points): 3.9 min on 32 vCPUs (Intel Xeon).", "Together these used 2.4 vCPU-hours."]}}